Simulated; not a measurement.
{"formula": "Au2InBi", "space_group": "Pmmn", "property": "band gap", "method": {"name": "HSE06, without phonons or spin–orbit coupling, but for the values that name the coupling", "program": "dft", "known_error": "In our tests HSE06 closed several narrow gaps, of up to 0.3 eV, and an optical one of 0.75 eV. A zero can also be false where the real crystal has a lower symmetry."}, "caution": "The crystal's structure or ground state is in some doubt; see the notes after the results.", "values": {"band_gap_eV": 0.0, "band_gap_with_spin_orbit_eV": 0.0}, "structure": {"origin_choice": 2, "cell": {"a": 4.412, "b": 5.556, "c": 7.846}, "sites": [["Au", "4e", 0.25, 0.5024, 0.2331], ["In", "2a", 0.25, 0.25, 0.9188], ["Bi", "2b", 0.25, 0.75, 0.5808]], "relaxed_in": "r²SCAN", "starting_structure": "a guess, made by putting other elements into another crystal's structure, and relaxing or resizing it with learned potentials"}, "ground_state": {"method": "r²SCAN", "program": "dft", "energy_above_hull_meV_per_atom": 0, "band_gap_eV": 0.0, "band_gap_with_spin_orbit_eV": 0.0, "magnetic_order": "none"}, "notes_on_the_results": {"notes": ["When HSE06 is made self-consistent with spin–orbit coupling, there is still no gap.", "The remaining notes are on the crystal's structure and ground state.", "Learned potentials relaxed some other structures of this formula and put them higher, and DFT didn't calculate them, so one may still be lower."]}, "run_times": {"this_property": ["HSE06 single point with band energies (8 atoms, 90 k-points, bands at 7 k-points): 32 s on 16 vCPUs (AMD EPYC).", "r²SCAN+SOC single point with band energies (8 atoms, 144 k-points, with a search for the band edges over many further k-points): 16 s on 16 vCPUs (AMD EPYC).", "HSE06+SOC single point with band energies (8 atoms, 90 k-points, bands at 4 k-points): 2.4 min on 32 vCPUs (AMD EPYC).", "Together these used 90 vCPU-minutes."]}}